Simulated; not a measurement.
{"formula": "Rb2KOBr", "space_group": "P4/mmm", "property": "band gap", "method": {"name": "HSE06, without phonons or spin–orbit coupling, but for the values that name the coupling", "program": "dft", "known_error": "In our tests on 150 semiconductors to which it gave 1 to 4 eV, HSE06 missed the measured gap by 0.3 eV on average, and was up to about 1 eV too narrow in ionic ones."}, "structure": {"cell": {"a": 5.447, "c": 5.132}, "sites": [["Rb", "2e", 0, 0.5, 0.5], ["K", "1a", 0, 0, 0], ["O", "1b", 0, 0, 0.5], ["Br", "1c", 0.5, 0.5, 0]], "relaxed_in": "r²SCAN+rVV10", "starting_structure": "a calculated one, made by putting other elements into a structure from the Materials Project or the Crystallography Open Database and relaxing it with the learned potential PET-OMat"}, "values": {"band_gap_eV": 1.76, "gap_type": "direct", "valence_top_at": "Γ", "conduction_bottom_at": "Γ", "least_direct_gap_eV": 1.76, "band_gap_with_spin_orbit_eV": 1.76}, "ground_state": {"method": "r²SCAN+rVV10", "program": "dft", "energy_above_hull_meV_per_atom": 30, "band_gap_eV": 0.89, "magnetic_order": "none"}, "notes_on_the_results": {"notes": ["Spin–orbit coupling doesn't change the gap in r²SCAN on this structure, and so is taken not to change HSE06's.", "The remaining notes are on the crystal's structure and ground state.", "The crystal's relaxation began in space group Amm2 with 5 atoms in the primitive cell, and ended within 0.03 Å of the higher symmetry of space group P4/mmm."]}, "run_times": {"this_property": ["HSE06 single point with band energies (5 atoms, 108 k-points, bands at 2 k-points): 16 s on 16 vCPUs (Intel Xeon).", "r²SCAN single point, 2 runs (5 atoms): 7 s (54 k-points) and 11 s (250 k-points) on 4 vCPUs (Intel Xeon).", "r²SCAN single point with band energies, 2 runs (5 atoms, 144 k-points): 14 s (bands at 5 k-points) and 21 s (bands at 140 k-points) on 4 vCPUs (Intel Xeon).", "r²SCAN+SOC single point with band energies (5 atoms, 96 k-points, with a search for the band edges over many further k-points): 9 s on 16 vCPUs (Intel Xeon).", "Together these used 10 vCPU-minutes.", "Of these, the runs added for a study of the band edges with spin–orbit coupling (methods run: r²SCAN, r²SCAN+SOC) used 5.9 vCPU-minutes.", "A calculation may also rest on runs that weren't added for it."]}}